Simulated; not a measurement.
{"formula": "Nb5Si3", "space_group": "I4/mcm", "property": "relaxed structure and ground state", "method": {"name": "optB86b-vdW", "program": "VASP 6.6.1", "in_general": "The crystal is relaxed with density functional theory in VASP, a plane-wave PAW code, using optB86b-vdW, a nonlocal van der Waals functional, with spin. DFT starts from a learned potential's guess (PET-MAD or PET-OMat) where that lies near the starting structure, and from the starting structure too where the guess goes far. A few collinear magnetic orders are tried wherever a moment survives, and the relaxation keeps the starting symmetry unless such an order lowers it. All this is at 0 K, for perfectly ordered crystals, without zero-point energy, spin–orbit coupling or a Hubbard U. VASP gives the energies, forces and stresses, and our own optimiser moves the atoms and the cell, with the stress corrected for the finite cutoff."}, "values": {"volume_Å3_per_atom": 16.07, "density_g_per_cm3": 7.09, "formation_energy_eV_per_atom": -0.669, "band_gap_eV": 0.0, "magnetic_order": "none"}, "structure": {"cell": {"a": 6.581, "c": 11.872}, "sites": [["Nb", "4c", 0, 0, 0], ["Nb", "16l", 0.1658, 0.6658, 0.1495], ["Si", "4a", 0, 0, 0.25], ["Si", "8h", 0.3705, 0.8705, 0]], "relaxed_in": "optB86b-vdW", "starting_structure": "a measured one from the Crystallography Open Database", "before_relaxation": {"space_group": "I4/mcm", "cell": {"a": 6.57, "c": 11.884}, "sites": [["Nb", "4c", 0, 0, 0], ["Nb", "16l", 0.166, 0.666, 0.15], ["Si", "4a", 0, 0, 0.25], ["Si", "8h", 0.375, 0.875, 0]]}}, "measured": ["Measured at an unlisted temperature: a = 6.570 Å and c = 11.884 Å (Monatshefte für Chemie 86, 859, 1955; COD 1528784). The relaxed volume is 0.2% larger. In the measured cell, the relaxed fractional coordinates put every atom within 0.05 Å of its measured place. One Si atom's nearest Si in the measured crystal lies at 2.32 Å, and in the relaxed one those two lie 2.41 Å apart. Either the calculation or the measurement may be at fault, since published coordinates are often much less sure than the cell."], "notes_on_the_results": {"notes": ["Relaxed Nb₅Si₃: space group I4/mcm, 16 atoms in the primitive cell, 16.07 Å³ per atom, 7.09 g/cm³", "Neighbours: Nb1 has 6 Si (4 at 2.58 and 2 at 2.97 Å) and 8 Nb at 3.03 Å. Nb2 has 5 Si (1 at 2.60, 2 at 2.64 and 2 at 2.73 Å) and 11 Nb at 2.85 to 3.55 Å. Si1 has 10 Nb (8 at 2.73 and 2 at 2.97 Å). Si2 has 1 Si at 2.41 Å and 8 Nb (2 at 2.58, 2 at 2.60 and 4 at 2.64 Å).", "Formation energy: −0.669 eV per atom, from bcc Nb (space group Im-3m) and Si (space group Fd-3m).", "Magnetism: no moments. No lower state came from starting with parallel spins.", "Band gap (optB86b-vdW): none, so it is a metal. The density of states at the Fermi level, averaged over about 0.1 eV, is 0.39 per eV per atom."]}, "run_times": {"this_calculation": ["VASP, optB86b-vdW single point, 4 runs (16 atoms): from 66 s (5×5×5 k-mesh, light settings) to 3.0 min (16 k-points, spin-polarised, light settings) on 32 vCPUs, summing to 8.2 min.", "The learned potential PET-OMat, finite-difference Hessian to precondition DFT's relaxation, 2 runs (16 atoms): 12 to 14 s each on 4 vCPUs (AMD EPYC).", "VASP, optB86b-vdW relaxation, 2 runs (16 atoms, 3 steps): 3.4 min (75 k-points) and 5.2 min (200 k-points) on 32 vCPUs (Intel Xeon).", "VASP, optB86b-vdW single point with band energies (16 atoms, 200 k-points, bands at 61 k-points): 3.4 min on 32 vCPUs (Intel Xeon).", "Together these used 11 vCPU-hours."]}}